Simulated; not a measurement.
{"step": "Co(tmeda)Cl2* → CoCl2* + tmeda*", "covered_by": "H*, 12 in the cell, or 8.1 a nm²", "abbreviations": {"tmeda": "tetramethylethylenediamine, C6H16N2"}, "face": "CoSi₂(111)", "about": "Part of a network of reactions for the thermal atomic layer deposition of CoSi2 on itself. The slab was cut from the crystal at rev-vdW-DF2's lattice (a = 5.349 Å), and is 10.7 Å thick, with its lowest 50% of atoms held and Si outermost. In rev-vdW-DF2 it had the lowest surface energy of 18 endings of 9 low-index faces that aren't polar, each in its smallest cell, at chemical potentials midway between those of the film's equilibria with its two neighbouring solids. In rev-vdW-DF2's tests of this slab with Cl, CO and an adatom, a finer k-mesh than the energies' moved an energy of adsorption by up to 0.02 eV (1.6%), a wider cell (where the site was the same) by 0.01 eV (1.2%), and more held layers by 0.09 eV (7.5%), where the percentages are of those energies' mean size.", "method": "Plane-wave PAW DFT in our DFT code. rev-vdW-DF2 made the structures and vibrations, from starts that learned potentials proposed, and r²SCAN+rVV10, optB88-vdW and RPBE are single points on those structures. optB88-vdW is close kin to rev-vdW-DF2, so their agreement shows little. RPBE has no dispersion, so it binds large fragments too weakly, to the slab and to each other. A star marks what is adsorbed. Energies are electronic, with no zero-point energy unless they say so. PET-MAD ran with D3 dispersion. The slab is Co48Si96, with its lowest 72 atoms held, in a cell of 1.49 nm² by 30 Å, with a dipole correction. Its k-mesh is 2×2 shifted for structures and 3×3 shifted for energies, which are extrapolated from a Gaussian smearing of 0.2 eV. Each energy had a search for lower electronic states. rev-vdW-DF2's also tested for a magnet, and the other methods have spin only where it found one. In a bond or a structure the slab's atoms are marked (s) and the layer's (l), and z is from the slab's highest atom under the layer alone. Atoms count as bonded within 1.22 times the sum of their covalent radii plus 0.1 Å, and hollows of different stacking aren't told apart. Wavenumbers are with the slab held still, so by the reduced mass the stretch of a bond to one of its atoms is too low, by up to about half where that atom is much the lighter. The layer is held still too, so the stretch of a heavy atom's bond to one of its light atoms can be several times too low. The layer's copies are spectators, and whatever the equation names is added to them. Every structure has that same count, which stay whole on the slab but are arranged anew, and its energy is taken against the layer alone, as its own search arranged it, which needn't be the lowest way. What is added can squeeze the spectators into the rest of a small cell, which can cost more than on a wide face at this coverage. Only a metal atom that is added, bare or in a complex, may bond to spectators, and not if one of its ligands is their like. Any other bond to one counts as another species, and so as another step. Whether such a layer would form, or last at a process's temperature, isn't tested here. Each reactant and product is at its lowest found, in a cell of its own with the whole layer. But Co(tmeda)Cl2* was sought by landing the free molecule, so a lower form may lie behind a barrier. A path may pass through such a form, and the values still count from the given one.", "the_layer_alone_in_rev-vdW-DF2": {"copies_by_their_bonds": {"H to 1 Co and 1 Si": 12}}, "search": "The learned potential PET-MAD began 64 scans, and refined the lowest. A further search put DFT's top on the clean face among the spectators. Another search began from a low pose of Co(tmeda)Cl2* that DFT had relaxed. DFT tried only the lowest few paths, and a lower one may exist. Moves between sites, of the spectators too, are taken to be faster than the step.", "known_errors": ["Against 15 barriers of small molecules on Ru, Rh, Ir and NiAl, derived from measurements (three are those of functionals that match molecular beams, one of them RPBE), the mean absolute error was 0.41 eV (46% of the mean size) in rev-vdW-DF2, 0.50 (55%) in r²SCAN+rVV10, 0.35 (39%) in optB88-vdW and 0.16 (18%) in RPBE. On average rev-vdW-DF2 put the 7 from the gas 0.56 eV (77%) too low, the 5 splittings on the surface 0.29 eV (31%) too low and the 3 recombinations 0.28 eV (22%) too high. In rev-vdW-DF2, 29 differences between them of over 0.2 eV (0.87 on average) were 58% off, and 86% had the right sign. So rev-vdW-DF2 missed our pass mark (0.2 eV and 25%, with differences under 50% off and 85% right in sign). RPBE met it. Trends between faces are barely tested. No measured case had a halogen, a precursor or a large ligand, or was on Mo or a silicide.", "In all 26 whole reactions that were checked against tabulated enthalpies (of metal halides, carbonyls and RuO₄), all four methods put the way from the gaseous precursor to the film too far uphill, by a mean 1.6 to 1.9 eV a molecule (47% to 57% of the mean size). Their spread doesn't show this error, and how it's shared among the steps is unknown.", "That check is of clean faces. Among spectators only two values were checked, water's binding among O on Ru and CO's barrier to burning among O on Rh (with 0.44 of a layer, against the measured 0.5), and the mean absolute error was 0.18 eV (20% of the mean size) in rev-vdW-DF2, 0.33 (37%) in r²SCAN+rVV10, 0.18 (21%) in optB88-vdW and 0.27 (30%) in RPBE. These are too few for a pass.", "A lower arrangement may exist. A fragment that is no step's reactant has seldom had such a start.", "Of 161 random states and tops on covered faces, a search twice as long from another seed found one lower by over 0.1 eV for 29 (18%), by 1.12 eV at most, and only a higher one for 25. It found one for 1 of the 2 that had none.", "In 14 random cases with no spin in the narrower cells, VASP's r²SCAN+rVV10 gave the saddles' heights over their two ends within 0.008 eV of this program's on average (1.0% of their mean size), and 0.04 eV at worst."], "outcome": "The top is a saddle that was converged on DFT's forces, with a negative curvature along its mode. DFT relaxations from its two sides gave the structures before and after it. Those could stop at 0.05 eV/Å, so either may be a shelf and no true minimum.", "top_above_the_reactants_eV": {"covered": {"rev-vdW-DF2": 0.7, "r²SCAN+rVV10": 0.85, "optB88-vdW": 0.67, "RPBE": 0.51, "range": "0.34 eV, 50% of their mean size (0.18 eV without RPBE)"}}, "top_above_the_free_molecule_eV": {"covered": {"r²SCAN+rVV10": -1.32, "optB88-vdW": -2.04, "RPBE": 0.21, "signs": "differ, but only by RPBE's"}, "clean": {"r²SCAN+rVV10": -1.41, "optB88-vdW": -1.74, "RPBE": 0.17}}, "rise_of_the_top_from_the_clean_face_eV": {"r²SCAN+rVV10": 0.09, "optB88-vdW": -0.3, "RPBE": 0.03, "signs": "differ"}, "entrance": "PET-MAD pressed the molecule through the layer onto the slab and lifted it off in several ways, and DFT relaxed only the highest point of the lowest one or two, with the height of its centre held and springs that keep its bonds from stretching far, which can raise it. A point whose layer then moved by over 0.8 Å is passed over, so the easiest way in may be lower. It lay 2.7 Å from the slab, and at -0.30 eV against the free molecule in rev-vdW-DF2. So no clear barrier over the gas was seen, but the potential may hide one further in.", "rates": {"about": "By transition-state theory, at kT/h over the highest in free energy of the top and the two sides, with no tunnelling, diffusion or count of equivalent paths. Where two fragments meet, a constant is per site, and is to be multiplied by both coverages. The adsorbate's atoms vibrate harmonically on a rigid slab, with imaginary modes and those under 50 cm⁻¹ raised to that, which understates the entropy of what is loosely bound. They leave out the layer's own vibrations and the entropy of its arrangements. The products apart have no energy here, so no rise to them is counted.", "°C": [200, 300, 400], "forward": {"rev-vdW-DF2_zero_point_change_to_the_top_eV": -0.03, "rev-vdW-DF2_prefactor_over_the_top_at_300_°C_per_s": "1.9e+13", "log10_rate_constant_per_s": {"rev-vdW-DF2": [6.1, 7.4, 8.3], "r²SCAN+rVV10": [4.6, 6.1, 7.2], "optB88-vdW": [6.4, 7.6, 8.5], "RPBE": [8.1, 9.0, 9.7], "range": [3.5, 2.9, 2.5], "range_without_RPBE": [1.8, 1.5, 1.3]}}, "from_the_gas": {"about": "Of an ideal gas that is trapped at every collision, and then either leaves or takes this step, on 15 sites a nm². It assumes a free way to where the path begins, which may be a ready hole in the layer, so the real chance may be orders of magnitude lower.", "collisions_per_site_and_s_at_10_Pa": [5100.0, 4700.0, 4300.0], "log10_chance_per_collision_if_the_way_in_is_free": {"rev-vdW-DF2": [0.0, 0.0, 0.0], "r²SCAN+rVV10": [0.0, 0.0, 0.0], "optB88-vdW": [0.0, 0.0, 0.0], "RPBE": [-9.1, -8.5, -8.1], "range": [9.1, 8.5, 8.1], "range_without_RPBE": [0.0, 0.0, 0.0]}}}, "in_rev-vdW-DF2": {"apart": {"Co(tmeda)Cl2*": "Co to 1 Co and 3 Si; N to 1 Si; Cl to 1 Si (×2)"}, "along_the_path": {"before": {"eV_against_the_top_on_the_structures_mesh": -0.7, "parting_Co1–N17_Å": 2.13, "bonded": "Co to 1 Co and 3 Si; N to 1 Si; Cl to 1 Si (×2)"}, "top": {"eV_against_the_top_on_the_structures_mesh": 0.0, "parting_Co1–N17_Å": 3.25, "bonded": "Co to 1 Co and 3 Si; N to 1 Si; Cl to 1 Si"}, "after": {"eV_against_the_top_on_the_structures_mesh": -0.12, "parting_Co1–N17_Å": 3.79, "bonded": "Co to 1 Co and 2 Si; N to 1 Si; Cl to 1 Si"}}, "at_the_top": {"bonds_to_the_slab_Å": {"Co1–Co(s)": [2.27], "Co1–Si(s)": [2.32, 2.7, 2.7], "N6–Si(s)": [2.19], "Cl26–Si(s)": [2.26]}, "own_bonds_Å": {"C2–N6": 1.49, "N6–C7": 1.48, "N6–C11": 1.5, "C11–C14": 1.52, "C14–N17": 1.46, "N17–C18": 1.47, "N17–C22": 1.46, "Co1–Cl26": 2.39, "Co1–Cl27": 2.27}, "bader_charge_e": -0.8, "bader_charges_e": {"Co1": 0.41, "C2": 0.28, "N6": -1.05, "C7": 0.29, "C11": 0.27, "C14": 0.33, "N17": -0.95, "C18": 0.31, "C22": 0.33, "Cl26": -0.67, "Cl27": -0.61}, "work_function_eV": {"the_layer_alone": 4.3, "with_it": 4.12}, "moment_of_the_cell_μB": 2.04, "wavenumbers_cm-1": "56i 44 57 68 71 86 89 92 112 123 140 149 159 182 184 203 226 239 277 293 297 303 321 337 350 397 440 453 488 498 761 805 852 961 999 1016 1030 1054 1057 1077 1088 1128 1135 1158 1186 1217 1254 1263 1304 1333 1379 1387 1396 1404 1413 1422 1428 1430 1435 1438 1443 1449 1454 1455 1458 2813 2830 2841 2916 2928 2938 2941 2964 2974 2988 3001 3012 3024 3032 3053 3056", "to_the_nearest_spectators_Å": ["H9–H(l) 1.92", "H5–H(l) 2.01", "H24–H(l) 2.20"], "structure_Å": "Co1 0.00 0.00 1.57; C2 -1.53 -4.65 2.90; H3 -1.69 -4.88 3.97; H4 -1.66 -5.57 2.31; H5 -0.52 -4.26 2.77; N6 -2.52 -3.63 2.46; C7 -3.86 -4.04 2.94; H8 -4.64 -3.46 2.44; H9 -4.00 -5.11 2.73; H10 -3.92 -3.89 4.03; C11 -2.11 -2.32 3.06; H12 -1.33 -1.90 2.41; H13 -1.63 -2.53 4.03; C14 -3.24 -1.31 3.23; H15 -3.86 -1.56 4.12; H16 -3.89 -1.34 2.34; N17 -2.72 0.06 3.34; C18 -1.84 0.24 4.49; H19 -0.95 -0.39 4.42; H20 -2.36 0.02 5.45; H21 -1.50 1.29 4.52; C22 -3.84 1.00 3.42; H23 -3.46 2.03 3.34; H24 -4.54 0.81 2.60; H25 -4.39 0.89 4.38; Cl26 0.69 2.13 2.40; Cl27 1.17 -1.29 3.02; Co(s) -0.18 0.29 -0.68; Si(s) -2.29 0.22 0.15; Si(s) 0.89 -1.58 0.12; Si(s) 0.88 2.12 0.15; Si(s) -2.41 -3.49 0.28; H(l) -4.20 -5.57 0.87; H(l) 0.26 -4.11 0.92; H(l) -4.23 2.17 0.89"}}, "doubts": ["Some of these results are doubtful; see the notes after them."], "notes_on_the_results": {"doubts": ["In rev-vdW-DF2 3 of 5 starts of Co(tmeda)Cl2* didn't stay as they were. The lowest of those became Co(tmeda)Cl* + Cl*, 0.30 eV below the given state, which may be short-lived.", "On PET-MAD 15 of 56 starts of Co(tmeda)Cl2* broke up, so it may split where it reaches the slab, as most of those starts put it in a ready hole in the layer. Its state is only the lowest that stayed whole."]}, "run_times": ["a search for a fragment's layers with the learned potential PET-MAD (179 atoms): 4,039 s on 16 vCPUs (Intel Xeon).", "anneals by molecular dynamics, and relaxations with a learned potential, and not DFT (156 atoms): 36 s on one shared H100.", "relaxations with a learned potential, and not DFT (156 atoms): 1 s on one shared H100.", "rev-vdW-DF2 relaxation of a slab in our DFT code, 4 runs (156 atoms): 91 to 229 s each on 16 vCPUs (AMD EPYC, Intel Xeon).", "rev-vdW-DF2 single point on a slab in our DFT code, with a search for lower electronic states, 3 runs (156 atoms): 85 to 749 s each on 16 vCPUs (AMD EPYC, Intel Xeon).", "a search for a fragment's poses with the learned potential PET-MAD (171 atoms): 2,163 s on 16 vCPUs (Intel Xeon).", "a search for a step's saddles with the learned potential PET-MAD, 4 runs (171 to 183 atoms): 2,721 to 11,845 s each on 16 vCPUs (AMD EPYC, Intel Xeon).", "a search for a fragment's poses among spectators with the learned potential PET-MAD (183 atoms): 2,537 s on 16 vCPUs (Intel Xeon).", "rev-vdW-DF2 search for a saddle and its ends in our DFT code, with the learned potential PET-MAD choosing the steps, 2 runs (183 atoms): 3,242 to 4,888 s each on 16 vCPUs (AMD EPYC, Intel Xeon).", "r²SCAN+rVV10 single point on a slab in our DFT code, with a search for lower electronic states (156 atoms): 879 s on 16 vCPUs (Intel Xeon).", "optB88-vdW single point on a slab in our DFT code, with a search for lower electronic states (156 atoms): 81 s on 16 vCPUs (AMD EPYC).", "RPBE single point on a slab in our DFT code, with a search for lower electronic states (156 atoms): 118 s on 16 vCPUs (Intel Xeon).", "rev-vdW-DF2 relaxation of a held top in our DFT code, with the learned potential PET-MAD choosing the steps (183 atoms): 612 s on 16 vCPUs (Intel Xeon).", "rev-vdW-DF2 single point on a slab in our DFT code, with a search for lower electronic states (183 atoms): 1,247 s on 32 vCPUs (Intel Xeon).", "r²SCAN+rVV10 single point on a slab in our DFT code, with a search for lower electronic states (183 atoms): 774 s on 32 vCPUs (Intel Xeon).", "optB88-vdW single point on a slab in our DFT code, with a search for lower electronic states (183 atoms): 1,101 s on 32 vCPUs (Intel Xeon).", "RPBE single point on a slab in our DFT code, with a search for lower electronic states (183 atoms): 273 s on 32 vCPUs (AMD EPYC).", "rev-vdW-DF2 force constants of an adsorbate by finite differences in our DFT code, 5 runs (183 atoms): 2,178 to 6,932 s each on 16 vCPUs (Intel Xeon)."]}